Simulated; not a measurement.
{"formula": "Mg5Ga2Al", "space_group": "P6_3/mmc", "property": "electric field gradients and quadrupole couplings", "method": {"name": "r²SCAN", "program": "dft", "known_error": "In our tests on 74 crystals, 83 quadrupole couplings of various elements lay typically 10% from the measured ones, and within 25% four times in five, though small ones can be far off."}, "notes": ["The gradients are for atoms at rest. Vzz is the tensor's principal value of largest size. A coupling is the size of eQVzz/h, for the isotope's tabulated quadrupole moment Q (Stone, IAEA, INDC(NDS)-0833, 2021). A site's number counts its element's sites in the structure's order."], "caution": "Some of these results are doubtful; see the notes after them.", "structure": {"cell": {"a": 4.705, "c": 17.535}, "sites": [["Mg", "2c", "1/3", "2/3", 0.25], ["Mg", "4e", 0, 0, 0.1577], ["Mg", "4f", "1/3", "2/3", 0.0541], ["Ga", "4f", "1/3", "2/3", 0.6032], ["Al", "2d", "1/3", "2/3", 0.75]], "relaxed_in": "r²SCAN", "starting_structure": "a calculated one from the Alexandria database"}, "values": {"sites": {"Mg1": {"Vzz_1e21_V_per_m2": 1.73, "asymmetry": 0.0, "isotope": "25Mg", "quadrupole_coupling_size_MHz": 8.31, "highest_NQR_line_MHz": 2.49}, "Mg2": {"Vzz_1e21_V_per_m2": 0.07, "asymmetry": 0.0, "isotope": "25Mg", "quadrupole_coupling_size_MHz": 0.33, "highest_NQR_line_MHz": 0.099}, "Mg3": {"Vzz_1e21_V_per_m2": 0.05, "asymmetry": 0.0, "isotope": "25Mg", "quadrupole_coupling_size_MHz": 0.231, "highest_NQR_line_MHz": 0.069}, "Ga": {"Vzz_1e21_V_per_m2": 0.66, "asymmetry": 0.0, "isotope": "69Ga", "quadrupole_coupling_size_MHz": 2.73, "highest_NQR_line_MHz": 1.37}, "Al": {"Vzz_1e21_V_per_m2": -0.83, "asymmetry": 0.0, "Vzz_axis": "along c (towards a neighbouring Ga)", "isotope": "27Al", "quadrupole_coupling_size_MHz": 2.95, "highest_NQR_line_MHz": 0.884}}}, "ground_state": {"method": "r²SCAN", "program": "dft", "energy_above_hull_meV_per_atom": 83, "magnetic_order": "none"}, "notes_on_the_results": {"notes": ["By Löwdin's projections, Al's p orbital along the axis of Vzz holds 0.86 electrons, and the two across it 1.15 each on average. These counts move charge from anions to cations, so they compare only between sites with like neighbours, and to about 0.03 electron. In our tests such counts followed large changes of a gradient, but not always those of about 10%.", "At Mg1, Mg2, Mg3 and Ga, a coarser mesh of k-points may change the gradient by up to a quarter, or by 0.04 × 10²¹ V/m² where it is small."]}, "run_times": {"this_property": ["r²SCAN single point with electric field gradients (16 atoms, 784 k-points): 12 s on 16 vCPUs (AMD EPYC).", "r²SCAN single point with electric field gradients (16 atoms, 363 k-points): 17 s on 4 vCPUs (AMD EPYC).", "r²SCAN single point (16 atoms, 363 k-points): 25 s on 4 vCPUs (AMD EPYC).", "Together these used 6.0 vCPU-minutes."]}}